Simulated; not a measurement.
{"formula": "KYbSiS4", "space_group": "P2_1", "property": "band gap and magnetic moments under pressure", "method": {"name": "r²SCAN, from cells of slightly less and more volume with the shape and atoms relaxed, at 0 K", "program": "dft", "known_error": "In our tests of r²SCAN on nine mostly stiff crystals without moments, the gap's dE/d ln V was on average 1.0 eV from the measured one and its dE/dP 7 meV per GPa, though a soft crystal's error per GPa can be many times that, and those tests say nothing of a magnet's slopes."}, "notes": ["The slopes leave out spin–orbit coupling, which can change them.", "The remaining notes are on the crystal's structure and ground state.", "r²SCAN binds trivalent Yb too weakly, by about 0.6 eV for each Yb atom beyond its usual error, and divalent YbCl₂ by 0.4, in our tests against measurement. It also puts Yb's filled 4f levels too high, which narrows the gap of a compound of divalent Yb or closes it.", "Beside the open 4f shell of trivalent Ce, Eu or Yb, the gap in r²SCAN usually opens at the 4f levels, and was 4 to 8 times too narrow in our tests on five oxides.", "r²SCAN can choose the wrong magnetic order, or give one to a crystal that really has none."], "caution": "Some of these results are doubtful; see the notes after them.", "structure": {"cell": {"a": 6.398, "b": 6.619, "c": 8.54, "beta": 107.35}, "sites": [["K", "2a", 0.2347, 0, 0.4359], ["Yb", "2a", 0.2658, 0.97, 0.947], ["Si", "2a", 0.2797, 0.5182, 0.1737], ["S", "2a", 0.0735, 0.5758, 0.9329], ["S", "2a", 0.0827, 0.5195, 0.3313], ["S", "2a", 0.4779, 0.2479, 0.7804], ["S", "2a", 0.4717, 0.2515, 0.1973]], "relaxed_in": "r²SCAN", "starting_structure": "a measured one from the Crystallography Open Database"}, "values": {"gap_slope_with_pressure_meV_per_GPa": -35.7, "gap_slope_with_log_volume_eV": 0.9, "least_direct_gap_slope_with_log_volume_eV": 0.85, "log_moment_slope_with_log_volume": 0.04, "hydrostatic_bulk_modulus_GPa": 25.2}, "ground_state": {"method": "r²SCAN", "program": "dft", "energy_above_hull_meV_per_atom": 0, "band_gap_eV": 0.26, "band_gap_with_spin_orbit_eV": 0.26, "magnetic_order": "antiferromagnetic"}, "notes_on_the_results": {"notes": ["With 1% less and more volume (steps of 0.01 in ln V), and the shape and atoms relaxed, in the same magnetic order, the pressure changes by +0.26 and −0.24 GPa, which is a bulk modulus of 25.2 GPa. Each 1% of volume changes a by 0.23%, b by 0.26% and c by 0.43%, and the angles too.", "The r²SCAN gap changes by −9 meV when squeezed and by +9 meV when stretched, so dE/d ln V is 0.90 eV and dE/dP is −35.7 meV per GPa.", "The least direct gap changes by −8 meV when squeezed and by +9 meV when stretched, so its dE/d ln V is 0.85 eV and its dE/dP is −33.7 meV per GPa.", "The integral of the spin density's size, which is 0.14 μB per atom, changes by −0.04% when squeezed and by +0.04% when stretched, so d ln m/d ln V is 0.04.", "A slope of under 1 eV in the volume is within the method's error, so even its sign is unsure.", "The remaining notes are on the crystal's structure and ground state.", "Learned potentials relaxed some other structures of this formula and put them higher, and DFT didn't calculate them, so one may still be lower."]}, "run_times": {"this_property": ["r²SCAN relaxation in a fixed cell, 11 runs (28 atoms, 60 k-points, spin-polarised): from 3.5 min (1 step) to 16 min (7 steps) on 16 vCPUs (AMD EPYC), summing to 1.7 h.", "r²SCAN single point with band energies, 3 runs (28 atoms, 60 k-points, spin-polarised): from 5.0 min to 8.8 min (both of those: bands at 115 k-points) on 16 vCPUs (AMD EPYC), summing to 19 min.", "Together these used 32 vCPU-hours."]}}